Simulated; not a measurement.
{"formula": "RbTlS2", "space_group": "I4/mcm", "property": "refractive index and optical absorption", "method": {"name": "r²SCAN+rVV10 by independent particles, moved to HSE06's gap, without excitons, local fields, phonons or spin–orbit coupling", "program": "dft", "known_error": "In our tests on 54 crystals with direct gaps over 1.2 eV, it missed the refractive index measured below the gap by 3% on average, while Abbe numbers were about a quarter too high, and absorption near the edge was often only half the measured."}, "notes": ["If p, d or f levels of Tl form a band edge, spin–orbit coupling mixes them, which can shrink the spread between polarisations.", "The onsets share the error of HSE06's gap. In our tests on 150 semiconductors to which it gave 1 to 4 eV, HSE06 missed the measured gap by 0.3 eV on average, and was up to about 1 eV too narrow in ionic ones.", "The remaining notes are on the crystal's structure and ground state.", "The gap in r²SCAN+rVV10 is typically 20 to 30% too narrow, by our tests."], "values": {"refractive_index_at_long_wavelengths": 2.38, "electronic_permittivity": 5.66, "refractive_index_at_589_nm": 2.61, "refractive_index_at_589_nm_by_polarisation": {"across c": 2.52, "along c": 2.79}, "birefringence_at_long_wavelengths": 0.268, "birefringence_at_589_nm": 0.275, "abbe_number": null, "onset_of_direct_absorption_at_1_per_μm_eV": 2.41, "onset_above_band_gap_eV": 0.03, "onset_of_direct_absorption_at_10_per_μm_eV": 3.01, "direct_absorption_at_589_nm_per_μm": 0, "efficiency_of_an_ideal_solar_cell_0.5_μm_thick_by_direct_absorption_percent": 13.9}, "structure": {"cell": {"a": 7.952, "c": 6.951}, "sites": [["Rb", "4a", 0, 0, 0.25], ["Tl", "4b", 0, 0.5, 0.25], ["S", "8h", 0.1685, 0.6685, 0]], "relaxed_in": "r²SCAN+rVV10", "starting_structure": "a calculated one from the Alexandria database"}, "ground_state": {"method": "r²SCAN+rVV10", "program": "dft", "energy_above_hull_meV_per_atom": 0, "magnetic_order": "none"}, "notes_on_the_results": {"notes": ["Every transition is moved up by 0.60 eV, which makes the least direct gap 2.38 eV, as in HSE06. That is also its band gap.", "The transition across r²SCAN+rVV10's least direct gap, at Γ, is allowed: its Kane energy 2|p|²/m is 2.69 eV, as a mean over polarisations (4.0 across c and 0.00 along c). That is summed over the 2 transitions within about 0.03 eV of the lowest.", "Some polarisation reaches 1 per μm at 2.39 eV, and at 2.95 eV all of them do, a spread of 0.56 eV. By axis, it is first reached at 2.39 eV across c and 2.95 eV along c.", "Up to 9 eV, the mean ε₂, smoothed by 0.1 eV, has peaks of 8.4 at 3.9 eV, 6.4 at 4.7 eV and 7.2 at 7.2 eV.", "The mean index rises by 0.2648 from 656 to 486 nm, for an Abbe number of 6.1, which doesn't count, since the crystal absorbs at or near those wavelengths.", "Sunlight (AM1.5G) offers 7.8 mA/cm² above the band gap of 2.38 eV, of which a film 500 nm thick on a mirror, with no reflection at its front, absorbs 7.2. With only the radiative loss of a perfect absorber with that gap, a film's efficiency would be 13.9%."]}, "run_times": {"this_property": ["HSE06 single point with band energies (8 atoms, 45 k-points, bands at 5 k-points): 10 s on 16 vCPUs (AMD EPYC).", "r²SCAN+rVV10 single point with independent-particle optics (8 atoms, 72 k-points, 36-point k-mesh for the optics, 74 bands, k·p interpolation between the k-points): 25 s on 4 vCPUs (AMD EPYC).", "r²SCAN+rVV10 single point with independent-particle optics (8 atoms, 72 k-points, 1 k-point for the optics, 16 empty bands): 12 s on 4 vCPUs (AMD EPYC).", "Together these used 5.1 vCPU-minutes."]}}